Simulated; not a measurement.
{"formula": "Ba5Ga2N4", "space_group": "Cmce", "property": "relaxed structure and formation energy", "method": {"name": "r²SCAN+rVV10", "program": "dft"}, "notes": ["A learned potential took the relaxation's first steps, and DFT finished it. No distortion of lower symmetry was looked for, except any that an order of spins or orbitals brings, so the crystal may be unstable against one.", "A label such as Ba1 counts that element's sites, in the structure's order.", "The formation energy is relative to bcc Ba, α-Ga and N₂ molecules.", "Our list of phases has no other structure of this formula, so none was compared."], "caution": "Some of these results are doubtful; see the notes after them.", "structure": {"cell": {"a": 5.553, "b": 12.084, "c": 16.197}, "sites": [["Ba", "4a", 0, 0, 0], ["Ba", "8f", 0, 0.1033, 0.3263], ["Ba", "8f", 0, 0.2288, 0.5881], ["Ga", "8f", 0, 0.0972, 0.8165], ["N", "8f", 0, 0.0609, 0.1618], ["N", "8f", 0, 0.1925, 0.9121]], "relaxed_in": "r²SCAN+rVV10", "before_relaxation": {"source": "a guess, made by putting other elements into another crystal's structure, and relaxing or resizing it with learned potentials", "space_group": "Cmce", "cell": {"a": 5.649, "b": 11.998, "c": 16.326}, "sites": [["Ba", "4a", 0, 0, 0], ["Ba", "8f", 0, 0.1033, 0.3218], ["Ba", "8f", 0, 0.2297, 0.5907], ["Ga", "8f", 0, 0.0974, 0.819], ["N", "8f", 0, 0.0639, 0.1591], ["N", "8f", 0, 0.1944, 0.9127]]}}, "values": {"formation_energy_eV_per_atom": -0.651, "energy_above_hull_meV_per_atom": 73, "cohesive_energy_eV_per_atom": 3.96, "band_gap_eV": 0.0, "states_at_fermi_level_per_eV_per_atom": 0.1, "unenhanced_sommerfeld_coefficient_mJ_per_K2_per_mol_of_atoms": 0.23, "density_g_per_cm3": 5.39, "volume_Å3_per_atom": 24.7, "magnetic_order": "antiferromagnetic", "kind_of_order_is_decided_in_this_method": true, "net_moment_μB_per_formula_unit": 0.0, "dimensions_of_bonding": 3, "is_polar": false, "nearest_neighbours_Å": {"Ga–N": 1.93, "Ba–N": 2.71}, "neighbours": {"Ba1": "4 N (2 at 2.72 and 2 at 2.73 Å) [BaN₄ square, angles 74 to 106°]", "Ba2": "4 N (1 at 2.71 and 3 at 2.83 Å) [BaN₄, with angles of 92, 97, 130 and 158°]", "Ba3": "4 N (3 at 2.81 and 1 at 3.01 Å) [BaN₄, with angles of 93, 97, 98 and 162°]", "Ga": "2 N at 1.93 and 1.94 Å (116° apart)", "N1": "1 Ga at 1.94 Å and 5 Ba at 2.71 to 2.83 Å", "N2": "1 Ga at 1.93 Å and 5 Ba at 2.73 to 3.01 Å"}, "shortest_distances_of_other_pairs_Å": {"Ba–Ga": 3.2, "Ga–Ga": 3.51, "Ba–Ba": 3.57}, "lowest_mixture_of_other_formulas": [{"formula": "Ba3Ga2N4", "space_group": "Pnna", "share_of_atoms": 0.524, "formation_energy_eV_per_atom": -0.792, "structure_is_from": "the Materials Project"}, {"formula": "Ba12N7", "space_group": "P2/m", "share_of_atoms": 0.319, "formation_energy_eV_per_atom": -0.672, "structure_is_from": "our own calculations"}, {"formula": "Ba6Ga5N", "space_group": "R-3c", "share_of_atoms": 0.157, "formation_energy_eV_per_atom": -0.597, "structure_is_from": "the Materials Project"}], "energy_above_that_mixture_meV_per_atom": 73}, "notes_on_the_results": {"notes": ["The hull is built from a list of measured and predicted phases of these elements, in the same method. Most of those were relaxed by a learned potential and then loosely by DFT, which in a few left the potential's cell as it was. Unlike the crystal, the competing phases and elements weren't searched for opposed orders of spins that no one atom holds, which could lower some of them.", "The states at the Fermi level are averaged over about 0.1 eV. Its bands overlap so little that this average may be what gives it most of them, so they and the Sommerfeld coefficient are only rough.", "Through its 4 N, Ba1 shares edges with 2 Ba, and corners with 12 Ba (Ba–N–Ba 97 to 178°). Through its 4 N, Ba2 shares edges with 4 Ba, and corners with 8 Ba (Ba–N–Ba 97 to 178°). Through its 4 N, Ba3 shares edges with 5 Ba, and corners with 6 Ba (Ba–N–Ba 98 to 162°). That count leaves out Ga.", "The relaxed crystal is itself among the listed phases, one built by analogy with a form of Ca₅Ga₂N₄.", "Each spin is spread over several atoms or lies between them. The spin density's absolute value adds up to 0.81 μB per formula unit, and the moments within atomic spheres, without their signs, to 0.08. The state that counts as parallel spins has a net moment of 0.68 μB per formula unit. DFT often gives a metal weak moments that the real one lacks, so this one's may not be real.", "It has no gap, as the valence and conduction bands overlap, by at least 0.06 eV.", "Its bands, in r²SCAN+rVV10, touch or overlap only slightly, and that functional can close a real gap.", "Another opposed order of its spins, which wasn't relaxed, may lie as low, and would have somewhat different moments and bands."], "on_the_method": {"known_error": "On compounds with a large volume per atom in our tests, it missed measured formation enthalpies by 0.06 eV per atom and volumes by 1.7% on average. Its competing phases and elements may have used any of our builds. Put on one zero, their energies agreed within 0.13 meV per atom in nine of ten, but about one magnetic run in fifty ended in another state."}}, "run_times": {"relaxation_and_ground_state": ["The learned potential PET-MAD, first guess at the structure, which DFT may not use (22 atoms): 12 s on 4 vCPUs (AMD EPYC).", "r²SCAN+rVV10 single point (22 atoms, 16 k-points, spin-polarised): 32 s on 4 vCPUs (AMD EPYC).", "r²SCAN+rVV10 single point, 11 runs: from 10 s (22 atoms, 80 k-points, light settings) to 96 s (44 atoms, 48 k-points, spin-polarised, light settings) on 16 vCPUs (AMD EPYC), summing to 5.5 min.", "r²SCAN+rVV10 relaxation, 2 runs (22 atoms, 80 k-points): 21 s (5 steps) and 38 s (spin-polarised, 6 steps) on 16 vCPUs (AMD EPYC).", "r²SCAN+rVV10 single point, 16 runs (spin-polarised, light settings): from 22 s (22 atoms, 30 k-points) to 5.0 min (44 atoms, 24 k-points) on 4 vCPUs (Intel Xeon), summing to 28 min.", "r²SCAN+rVV10 single point, 8 runs (44 atoms, spin-polarised): from 20 s (24 k-points, light settings) to 16 min (96 k-points) on 16 vCPUs (Intel Xeon), summing to 37 min.", "r²SCAN+rVV10 single point (44 atoms, 240 k-points, spin-polarised): 3.3 min on 32 vCPUs (Intel Xeon).", "r²SCAN+rVV10 single point (44 atoms, 240 k-points, spin-polarised): 74 min on 16 vCPUs (Intel Xeon).", "r²SCAN+rVV10 relaxation (44 atoms, 40 k-points, spin-polarised, 5 steps): 4.6 min on 16 vCPUs (Intel Xeon).", "r²SCAN+rVV10 single point with band energies, 3 runs (44 atoms, 96 k-points, spin-polarised): from 3.8 min (bands at 19 k-points) to 11 min (bands at 45 k-points) on 16 vCPUs (Intel Xeon), summing to 22 min.", "Together these used 42 vCPU-hours."]}}